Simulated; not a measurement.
{"formula": "FeCo", "space_group": "Pm-3m", "property": "optical response and colour of a metal", "method": {"name": "r²SCAN", "program": "dft", "known_error": "In our tests on 21 metals, its reflectance near 633 nm missed the measured one by 4 percentage points in the median, but by 19 to 28 in copper, TiN and AuAl₂, and in an earlier test by 38 in VN."}, "notes": ["The spectrum is that of independent particles, without local fields or spin–orbit coupling. The free electrons' damping isn't calculated, but taken as 0.1 eV. The transitions between bands are smeared by 0.1 eV, and their lifetimes, which would smooth peaks and dips, are left out.", "A reflectance is a flat surface's at normal incidence, and the colour is that of its mirror reflection in daylight. They and ε are means over polarisations. The film is free-standing and has that mean ε, and the sunlight is AM1.5G. The sphere is far smaller than the wavelength, and a value for a range is a mean over photon energy. The dip is the lowest clear local minimum from 390 to 750 nm, and its place is only rough.", "These are the figures of the magnetic order that is given, and can change much with that order. The plasma energy and colour can be far off if the moments are false.", "The lowest plasmon is taken as the first energy at which ε₁ rises through zero with an ε₂ under 2, or under 5 if that zero is sharp. The strongest peak of energy loss can lie far higher. Over 8 eV ε₁ often grazes zero, so the plasmon can be many eV wide, and another zero could have counted. Its energy hasn't been tested against measurement.", "The remaining notes are on the crystal's structure and ground state.", "r²SCAN can give a metal moments that are too large, or that the real one lacks, and can choose the wrong order."], "structure": {"cell": {"a": 2.838}, "sites": [["Fe", "1a", 0, 0, 0], ["Co", "1b", 0.5, 0.5, 0.5]], "relaxed_in": "r²SCAN", "starting_structure": "a measured one from the Crystallography Open Database"}, "values": {"unscreened_plasma_energy_of_free_electrons_eV": 7.14, "lowest_plasmon_eV": 8.83, "interband_onset_eV": null, "reflectance_percent": {"450 nm": 49, "550 nm": 50, "633 nm": 53, "650 nm": 53}, "permittivity_at_633_nm": {"ε1": -0.85, "ε2": 19}, "dip_in_reflectance": {"wavelength_nm": 440, "reflectance_percent": 49}, "interband_ε2": {"0.5 eV": 7.4, "0.75 eV": 3.3, "1 eV": 7.4, "1.25 eV": 27, "1.5 eV": 18, "2 eV": 18, "3 eV": 21, "5 eV": 4.5}, "plasmonic_quality_−ε1/ε2_at_633_nm": 0.05, "colour_CIELAB": {"L*": 76, "a*": 2, "b*": 1, "C*": 2}, "sunlight_absorbed_by_an_opaque_piece_percent": 38, "daylight_through_a_10_nm_film_percent": 25, "absorption_of_a_small_sphere_in_water_um2_per_um3": {"400 to 700 nm": 13, "700 to 1350 nm": 6.4}, "mean_interband_ε2_from_800_to_2500_nm": 12}, "ground_state": {"method": "r²SCAN", "program": "dft", "energy_above_hull_meV_per_atom": 0, "magnetic_order": "ferromagnetic"}, "notes_on_the_results": {"notes": ["The mean ε₁ first rises through zero at 2.13 eV, but with an ε₂ of 17 that is too damped to count as a plasmon. The lowest zero that is sharp, or has little loss, is the plasmon at 8.83 eV.", "Up to 8 eV, the mean ε₂ of the transitions between bands has local peaks of 29 at 1.3 eV, 24 at 3.4 eV and 8.1 at 7.4 eV. It is already over 1 at 0.3 eV, the lowest energy that is looked at, so no onset is given. A clear window, in which it stays under 1 just above the plasmon, is looked for only where the plasmon lies under 5 eV.", "Between 0.5 and 5 eV, a small sphere of it in water absorbs with its most prominent peak at 1.12 eV, where its cross-section for each volume is 7.1 μm² per μm³ and ε is −6.8 + 16i. By 5 eV that cross-section has risen further, to 104. The sphere's plasmon needs ε₁ near −3.5 and a small ε₂."]}, "run_times": {"this_property": ["r²SCAN single point with independent-particle optics (2 atoms, 9,826 k-points, 19 empty bands, spin-polarised): 89 s on 4 vCPUs (AMD EPYC)."]}}